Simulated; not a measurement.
{"formula": "GeSe2", "space_group": "Fdd2", "property": "band gap's change with temperature", "method": {"name": "the non-adiabatic theory of Allen, Heine and Cardona, with r²SCAN's electrons and harmonic phonons from displaced atoms in a supercell", "program": "VASP 6.6.1, with our DFT code for the Born charges and the electronic permittivity; UPET 0.3.1 for the learned potentials; phonopy 4.13.0 to test the phonons; and our own scripts for the force constants, the longest polar waves and Fröhlich's estimate", "known_error": "In our tests on tetrahedral group IV, III–V and II–VI semiconductors, 12 slopes near 300 K were typically 12% off measurement, mostly too gentle, and 15 zero-point shifts 40% off (most against the values in Miglio et al., arXiv:2011.12765), mostly too large in size, but other crystals may err far more: in LiH the method missed nearly all of the gap's measured fall from 0 to 300 K."}, "notes": ["The phonons were calculated in one supercell, of 54 atoms and with one wave vector for its electrons, and interpolated to a mesh of 10×10×10, with a correction for longer polar waves.", "A broadening of the levels by 20 meV leaves the polar phonons' part of the slope unsure by about 20%, and usually too steep.", "The interpolation has the atoms' dipoles but not their quadrupoles, which overstates the piezoelectric coupling to sound, and can steepen the gap's fall by a few hundredths of a meV/K.", "Each shift, and each change of the cell, is from the static crystal, whose atoms are at rest. A band edge's shift is positive upward in energy. The edges' wave vectors are the ground state's, and a real or warm crystal may order its valleys otherwise. Excitons, spin–orbit coupling and the phonons' anharmonicity are left out.", "The vibrations are calculated without rVV10, in the cell that was relaxed with it.", "Fröhlich's binding, αħω, is what the field of the polar phonons alone would give a carrier at its band edge, and is only for comparison. Its mass is the square of the mean of √m over directions and over the edge's bands, a polar phonon's energy from the edge.", "A band edge's k is in the reciprocal vectors of the cell that is given.", "The remaining notes are on the crystal's structure and ground state.", "The gap in r²SCAN+rVV10 is typically 20 to 30% too narrow, by our tests."], "caution": "Some of these results are doubtful; see the notes after them.", "structure": {"cell": {"a": 12.382, "b": 23.671, "c": 7.163}, "sites": [["Ge", "8a", 0, 0, 0], ["Ge", "16b", 0.1235, 0.1383, -0.0163], ["Se", "16b", 0.0484, 0.0746, 0.2051], ["Se", "16b", 0.0579, 0.1288, 0.6748], ["Se", "16b", 0.0866, 0.2306, 0.0891]], "relaxed_in": "r²SCAN+rVV10", "starting_structure": "a calculated one from the Materials Project"}, "values": {"slope_at_300_K_meV_per_K": null, "zero_point_shift_meV": null, "shift_at_300_K_meV": null}, "ground_state": {"method": "r²SCAN+rVV10", "program": "our DFT code", "energy_above_hull_meV_per_atom": 11, "band_gap_eV": 1.83, "magnetic_order": "none"}, "notes_on_the_results": {"notes": ["No value is given.", "In r²SCAN a phonon branch is imaginary or nearly so between the wave vectors that were calculated.", "Either the crystal is close to a distortion or the interpolation fails, and harmonic averages can't be trusted.", "The run's numbers follow all the same, and may be far off.", "At a fixed lattice, zero-point motion moves the valence edge (at a point near k = (1, 0.87, 0.2)) by +71 meV and the conduction edge (at a point near k = (0, 0.28, 0.13)) by −83, and so the gap by −154.", "At 300 K these are +196, −204 and −400 meV.", "For comparison, the long-range field of polar phonons alone would bind a hole by 44 meV (α = 1.9, with ⟨√m⟩² = 3.1 electron masses), and an electron by 31 meV (α = 1.3, with ⟨√m⟩² = 1.6 electron masses).", "That is Fröhlich's αħω, with ε∞ = 6.1, ε₀ = 8.3 and a mean polar phonon of 23 meV.", "The phonons' mean energy is 20 meV.", "The atoms' root mean square displacements along one axis at 0 and 300 K are, in pm: Ge 4.5 and 13.8; Se 5.3 and 17.7.", "The thermal expansion is left out, since in the learned potential PET-OMAD, which relaxes the structure in place of DFT, some modes change so steeply with strain that the approximation fails by 300 K, as it does near a soft mode or in a very anharmonic crystal.", "Taken at face value it gives a mean linear coefficient of 40.7 × 10⁻⁶/K.", "Without the expansion there are no totals.", "At a fixed lattice, the gap changes by −1.060 meV/K near 300 K.", "None of these shifts is settled.", "Halving that mesh moves the shifts at 0 and 300 K by 4 and 8 meV, and the slope by 0.03 meV/K.", "The conduction edge's shift was taken 0.12 Å⁻¹ from it, at the nearest point that the sums' meshes hold, which makes it less sure.", "Some phonons come out imaginary or next to zero from the interpolation, and the imaginary ones are left out.", "A second run, in a wider supercell, could outlast the 20 hours that a run is given here.", "In VASP's runs for the vibrations, the gap between the wave vectors of the ground state's edges is 1.84 eV before any shift.", "The remaining notes are on the crystal's structure and ground state.", "The crystal lies 11 meV per atom above another structure of this formula, one from the Materials Project in space group I-42d."]}, "run_times": {"this_property": ["Our DFT code, r²SCAN single point (18 atoms, 32 k-points): 22 s on 4 vCPUs (AMD EPYC).", "Our DFT code, r²SCAN DFPT permittivity and Born charges with their ground state (18 atoms, 32 k-points, further k-points of its own for the field's response): 3.3 min on 4 vCPUs (AMD EPYC 9R45).", "The learned potential PET-OMAD, relaxation, and quasi-harmonic phonons in supercells (18-atom unit cell): 3.3 min on 4 vCPUs (AMD EPYC).", "Our DFT code, r²SCAN+rVV10 single point with band energies, 2 runs (18 atoms, 21 k-points, bands at 1 k-point): 17 to 39 s each on 4 vCPUs."]}}